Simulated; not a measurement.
{"formula": "Y5Ir4Au", "space_group": "P4/mmm", "property": "orbital make-up of the electronic states", "method": {"name": "r²SCAN, with Löwdin's projections of the states", "program": "our DFT code", "known_error": "In our tests on 61 crystals, our DFT code and VASP agreed within 0.05 eV on a centre and 1 point on a share nine times in ten, but another choice of orbitals often changes a share by 10 to 60% of itself, and typically moves a centre by 0.1 eV, or by 0.3 for an early metal's d and 0.7 for a metal's p."}, "notes": ["Our DFT code projects the states on free atoms' orbitals, made orthogonal by Löwdin's method, and our own script averages over energy, so counts and shares are approximate.", "A shell's centre is the mean energy of the middle 80% of its filled states, over all its element's atoms, and its marks are the means around their 10% and 90% points. Its count includes its share of the bonds, so a formally empty shell has one too.", "Energies are from the Fermi level, and states are counted down to −12 eV, or −17 for Y 4d. A shell may have gaps between its marks, so its centre is a mean and needn't be a level. Weight in a distant band can pull a mark far out, and the centre too.", "Densities of states are of both spins, and are converged to about 5%, except beside narrow peaks and in dips. Those at the Fermi level are averaged over about 0.1 eV, so beside a steep edge they take in its tail.", "The rest of the states lies in shells that aren't named, such as most elements' outer s, or in no orbital, as between the atoms. Most metals' empty p shells aren't projected on, so their neighbours' counts and shares take in part of that weight.", "The d shell of Y is wide enough to take in part of the neighbours' states, so its weight in the filled states and at the Fermi level can be too high.", "These states are calculated without spin–orbit coupling, which would split Au 5d and Ir 5d."], "caution": "The crystal's structure or ground state is in some doubt; see the notes after the results.", "values": {"filled_shells": {"Y 4d": {"electrons_per_atom": 2.1, "centre_eV": -2.83, "lower_mark_eV": -4.8, "upper_mark_eV": -0.7}, "Ir 5d": {"electrons_per_atom": 8.1, "centre_eV": -2.56, "lower_mark_eV": -3.7, "upper_mark_eV": -1.4}, "Au 5d": {"electrons_per_atom": 9.6, "centre_eV": -5.08, "lower_mark_eV": -5.6, "upper_mark_eV": -4.0}}, "states_at_the_fermi_level_per_eV_per_atom": 0.28, "mean_states_per_eV_per_atom_in_ranges_from_the_fermi_level": {"−1.5 to 0 eV": 0.45, "−0.3 to 0 eV": 0.36, "0 to 0.3 eV": 0.37, "0 to 1.5 eV": 0.6}, "shares_at_the_fermi_level_percent": {"Y 4d": 45, "Ir 5d": 25, "Au 5d": 3, "the rest": 28}, "states_at_the_fermi_level_per_eV_per_atom_of_its_element": {"Y 4d": 0.25, "Ir 5d": 0.18, "Au 5d": 0.075}}, "structure": {"cell": {"a": 3.411, "c": 17.678}, "sites": [["Y", "1a", 0, 0, 0], ["Y", "2g", 0, 0, 0.1943], ["Y", "2g", 0, 0, 0.389], ["Ir", "2h", 0.5, 0.5, 0.0976], ["Ir", "2h", 0.5, 0.5, 0.2941], ["Au", "1d", 0.5, 0.5, 0.5]], "relaxed_in": "r²SCAN", "starting_structure": "a calculated one from the Alexandria database"}, "ground_state": {"method": "r²SCAN", "program": "our DFT code", "energy_above_hull_meV_per_atom": 0, "magnetic_order": "antiferromagnetic", "kind_of_order_is_decided_in_this_method": false}, "notes_on_the_results": {"notes": ["Within 1.5 eV of the Fermi level the density of states, per eV and atom and averaged over about 0.1 eV, is highest (0.79) at the lower end of that range. Within 1.5 eV of the Fermi level it is lowest (0.28) at the Fermi level.", "The remaining notes are on the crystal's structure and ground state.", "The magnetic order is undecided, since the lowest states are too close to rank with confidence. DFT often gives a metal weak moments that the real one lacks, so this one's may not be real."]}, "run_times": {"this_property": ["Our DFT code, r²SCAN single point with density of states, 2 runs (10 atoms, 1,444-point k-mesh for the density of states, spin-polarised): 76 s (768 k-points) and 2.4 min (300 k-points) on 16 vCPUs."]}}